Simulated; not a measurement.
{"formula": "LiZn(SO4)F", "space_group": "Pnma", "property": "relaxed structure and formation energy", "method": {"name": "r²SCAN", "program": "dft", "known_error": "On oxides and halides in our tests, it missed measured formation enthalpies by 0.07 eV per atom and volumes by 1% on average. Its competing phases and elements may have used any of our builds. Put on one zero, their energies agreed within 0.13 meV per atom in nine of ten, but about one magnetic run in fifty ended in another state."}, "notes": ["A learned potential took the relaxation's first steps, and DFT finished it. No distortion of lower symmetry was looked for, except any that an order of spins or orbitals brings, so the crystal may be unstable against one.", "The hull is built from a list of measured and predicted phases of these elements, in the same method. Most of those were relaxed by a learned potential and then loosely by DFT, which in a few left the potential's cell as it was.", "A label such as O1 counts that element's sites, in the structure's order.", "Our list of phases has no other structure of this formula, so none was compared.", "The gap in r²SCAN is typically 20 to 30% too narrow, by our tests."], "structure": {"cell": {"a": 7.374, "b": 6.298, "c": 7.459}, "sites": [["Li", "4a", 0, 0, 0], ["Zn", "4c", 0.1378, 0.25, 0.2926], ["S", "4c", 0.3663, 0.25, 0.8556], ["O", "4c", 0.0326, 0.25, 0.5367], ["O", "4c", 0.2029, 0.25, 0.9696], ["O", "8d", 0.1348, 0.5618, 0.2355], ["F", "4c", 0.3984, 0.25, 0.3612]], "relaxed_in": "r²SCAN", "before_relaxation": {"source": "a calculated one from the Materials Project", "space_group": "Pnma", "cell": {"a": 7.565, "b": 6.375, "c": 7.579}, "sites": [["Li", "4a", 0, 0, 0], ["Zn", "4c", 0.1419, 0.25, 0.2945], ["S", "4c", 0.3683, 0.25, 0.8585], ["O", "4c", 0.0304, 0.25, 0.5341], ["O", "4c", 0.2067, 0.25, 0.9704], ["O", "8d", 0.1318, 0.5631, 0.2387], ["F", "4c", 0.4005, 0.25, 0.3638]]}}, "values": {"formation_energy_eV_per_atom": -1.976, "energy_above_hull_meV_per_atom": 0, "cohesive_energy_eV_per_atom": 4.26, "band_gap_eV": 5.28, "gap_is_direct": false, "least_direct_gap_eV": 5.53, "density_g_per_cm3": 3.59, "volume_Å3_per_atom": 10.82, "magnetic_order": "none", "dimensions_of_bonding": 3, "is_polar": false, "nearest_neighbours_Å": {"S–O": 1.47, "Zn–O": 1.98, "Zn–F": 1.99, "Li–F": 2.03}, "neighbours": {"Li": "2 F at 2.03 Å and 4 O (2 at 2.06 and 2 at 2.18 Å) [LiF₂O₄ octahedron, angles 75 to 105°]", "Zn": "4 O (1 at 1.98, 2 at 2.01 and 1 at 2.46 Å) and 2 F at 1.99 and 2.11 Å [ZnO₄F₂ octahedron, uneven bonds, angles 68 to 101°]", "S": "4 O (2 at 1.47 and 2 at 1.49 Å)", "O1": "1 S at 1.47 Å and 1 Zn at 1.98 Å (S–O–Zn 146°)", "O2": "1 S at 1.47 Å, 2 Li at 2.18 Å and 1 Zn at 2.46 Å", "O3": "1 S at 1.49 Å, 1 Zn at 2.01 Å and 1 Li at 2.06 Å", "F": "2 Zn at 1.99 and 2.11 Å and 2 Li at 2.03 Å"}, "shortest_distances_of_other_pairs_Å": {"Li–Zn": 2.88, "Li–Li": 3.15, "Zn–Zn": 3.74}, "lowest_mixture_of_other_formulas": [{"formula": "ZnSO4", "space_group": "Cmcm", "share_of_atoms": 0.75, "formation_energy_eV_per_atom": -1.568, "structure_is_by_analogy": true}, {"formula": "LiF", "space_group": "Fm-3m", "share_of_atoms": 0.25, "formation_energy_eV_per_atom": -3.171, "structure_is_from": "the Materials Project"}], "energy_above_that_mixture_meV_per_atom": -7}, "notes_on_the_results": {"notes": ["Through its 4 O and 2 F, Li shares faces with 2 Zn, edges with 2 Li, and corners with 2 Zn and 4 S. Through its 4 O and 2 F, Zn shares faces with 2 Li, and corners with 2 Li, 2 Zn (Zn–F–Zn 132°) and 4 S. Through its 4 O, S shares corners with 4 Li and 4 Zn.", "The formation energy is relative to bcc Li, hcp Zn, orthorhombic S₈, O₂ molecules and F₂ molecules.", "The ZnSO₄ in the mixture lies 2 meV per atom below a measured form, which is in space group Pnma (COD 9009831).", "The relaxed crystal is itself among the listed phases, one from the Materials Project, and the Materials Project or the COD lists a sample in its space group.", "No moments survive from a start with parallel spins.", "The band gap is indirect, from the zone-boundary point k = (0, 0.5, 0) to Γ. The least direct gap lies at Γ. Here k is in the reciprocal axes of the conventional cell."]}, "run_times": {"relaxation_and_ground_state": ["The learned potential PET-MAD, first guess at the structure, which DFT may not use (32 atoms): 18 s on 4 vCPUs (AMD EPYC).", "r²SCAN single point (32 atoms, 36 k-points, spin-polarised): 27 s on 4 vCPUs (AMD EPYC).", "r²SCAN single point (32 atoms, 120 k-points): 9 s on 16 vCPUs (AMD EPYC).", "r²SCAN relaxation (32 atoms, 36 k-points, 6 steps): 12 s on 16 vCPUs (AMD EPYC).", "r²SCAN single point with band energies, 2 runs (32 atoms, 36 k-points): 9 s (bands at 18 k-points) and 12 s (bands at 55 k-points) on 16 vCPUs (AMD EPYC).", "Together these used 14 vCPU-minutes."]}}